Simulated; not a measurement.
{"formula": "Sr(IO3)2·H2O", "space_group": "C2/c", "property": "Seebeck coefficient against doping and temperature", "of": {"carriers": "electrons"}, "method": {"name": "Boltzmann equation at a constant relaxation time, on r²SCAN's bands with spin–orbit coupling", "program": "The DFT code and BoltzTraP2 26.3.1", "known_error": "In our only tests with gaps over 1 eV in r²SCAN, on three oxides and TiCoSb, whose gaps reach 2.2 eV, it fell short of all 14 measured coefficients, typically by a third."}, "notes": ["BoltzTraP2 interpolated the bands from 155 k-points that symmetry leaves distinct, and misses further points near the edges by about 1 meV.", "Each mass is that of one parabolic band with as many electrons and the same conductivity or Seebeck coefficient.", "While one sign of carrier conducts, the coefficient depends on how the relaxation time changes with energy, and not on its length. The second set of values has scattering in proportion to the density of states, which in doped crystals missed measurements by more, nearly always falling short, and sometimes had the wrong sign.", "The highest power factor is sought among the dopings of 10¹⁷ to 10²¹ per cm³ that give the coefficient the carriers' own sign, and leave the Fermi level within 0.5 eV of the gap.", "Doping only moves the Fermi level in the static crystal's bands, which is crude at 10²¹ per cm³. Phonon drag and polarons are left out, and whether the crystal can be so doped or so heated isn't calculated.", "The remaining notes are on the crystal's structure and ground state.", "The gap in r²SCAN is typically 20 to 30% too narrow, by our tests."], "caution": "Some of these results are doubtful; see the notes after them.", "values": {"net_doping_per_cm3": [1e+18, 1e+19, 1e+20, 1e+21], "seebeck_coefficient_microvolt_per_K": {"300 K": [-589, -392, -206, -68], "600 K": [-684, -486, -291, -112], "900 K": [-729, -531, -334, -144]}, "seebeck_coefficient_with_scattering_by_density_of_states_microvolt_per_K": {"300 K": [-521, -324, -143, -56], "600 K": [-626, -428, -237, -88], "900 K": [-683, -485, -289, -111]}, "seebeck_coefficient_by_axis_microvolt_per_K": {"best conducting": {"300 K": [-600, -403, -218, -80], "600 K": [-700, -502, -306, -123], "900 K": [-742, -544, -346, -153]}, "second": {"300 K": [-567, -370, -180, -14], "600 K": [-636, -438, -240, -48], "900 K": [-673, -475, -276, -82]}, "third": {"300 K": [-559, -361, -169, -6], "600 K": [-626, -427, -230, -43], "900 K": [-668, -469, -272, -84]}}, "conductivity_over_relaxation_time_1e18_per_ohm_m_s": {"300 K": [0.028, 0.28, 2.7, 22], "600 K": [0.024, 0.24, 2.3, 20], "900 K": [0.02, 0.2, 2.0, 18]}, "conductivity_over_relaxation_time_by_axis_1e18_per_ohm_m_s": {"best conducting": {"300 K": [0.056, 0.56, 5.6, 55], "600 K": [0.054, 0.54, 5.4, 51], "900 K": [0.05, 0.5, 5.0, 46]}, "second": {"300 K": [0.019, 0.18, 1.7, 8.1], "600 K": [0.012, 0.12, 1.1, 6.3], "900 K": [0.008, 0.08, 0.76, 4.9]}, "third": {"300 K": [0.0081, 0.08, 0.72, 2.8], "600 K": [0.0048, 0.047, 0.44, 2.2], "900 K": [0.0031, 0.031, 0.29, 1.8]}}, "fermi_level_above_the_conduction_band_bottom_eV": {"300 K": [-0.11, -0.05, 0.02, 0.14], "600 K": [-0.28, -0.16, -0.04, 0.13], "900 K": [-0.48, -0.3, -0.12, 0.1]}, "conductivity_mass_in_electron_masses": {"300 K": [1.0, 1.0, 1.1, 1.3], "600 K": [1.2, 1.2, 1.2, 1.4], "900 K": [1.4, 1.4, 1.4, 1.6]}, "seebeck_mass_in_electron_masses": {"300 K": [2.1, 2.1, 2.2, 2.3], "600 K": [2.2, 2.2, 2.2, 2.1], "900 K": [2.1, 2.1, 2.1, 1.9]}, "highest_power_factor_over_relaxation_time_1e10_W_per_m_K2_s": {"300 K": 13, "600 K": 29, "900 K": 38}, "doping_at_that_power_factor_per_cm3": {"300 K": 4e+20, "600 K": 5e+20, "900 K": 7e+20}, "seebeck_coefficient_at_that_power_factor_microvolt_per_K": {"300 K": -123, "600 K": -163, "900 K": -178}, "gap_of_these_bands_eV": 4.09}, "structure": {"cell": {"a": 13.26, "b": 7.738, "c": 8.906, "beta": 133.09}, "sites": [["Sr", "4e", 0, 0.1589, 0.25], ["H", "8f", 0.0269, 0.2384, 0.8618], ["I", "8f", 0.1889, 0.4674, 0.704], ["O", "4e", 0, 0.8338, 0.25], ["O", "8f", 0.0816, 0.3372, 0.0926], ["O", "8f", 0.1437, 0.0667, 0.621], ["O", "8f", 0.183, 0.4132, 0.5001]], "relaxed_in": "r²SCAN", "starting_structure": "a measured one from the Crystallography Open Database"}, "ground_state": {"method": "r²SCAN", "program": "dft", "energy_above_hull_meV_per_atom": 5, "magnetic_order": "none"}, "notes_on_the_results": {"notes": ["The bands have a gap of 4.09 eV, against a gap of 4.14 eV without spin–orbit coupling.", "Within 0.3 eV of their bottom, the conduction bands have minima at the zone-boundary point k = (0.5, 0.5, 0) (2 valleys) and at the zone-boundary point k = (1, 0, 0) (one valley, 0.28 eV higher). Here k is in the reciprocal axes of the conventional cell. Valleys with a barrier of under 15 meV between them count as one.", "The values without an axis are for grains of all orientations side by side. In so low a symmetry the axes are the conductivity's principal ones, which are found anew at each doping and temperature. It can conduct under 5% as well along the third as it does at best, so the coefficient there is of little use."]}, "run_times": {"this_property": ["r²SCAN+SOC single point with band energies, 3 runs (24 atoms, 3×3×3 k-mesh): from 16 s (bands at 20 k-points) to 74 s (bands at 136 k-points) on 16 vCPUs (AMD EPYC), summing to 2.0 min.", "BoltzTraP2, band interpolation and Boltzmann transport (24 atoms, 22 bands, 155 irreducible k-points): 6 s on 4 vCPUs (Intel Xeon).", "BoltzTraP2, band interpolation and search for valleys (24 atoms, 22 bands, 155 irreducible k-points): 2 s on 4 vCPUs (Intel Xeon).", "Together these used 32 vCPU-minutes."]}}